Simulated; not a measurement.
{"formula": "TiPt3Zn2", "space_group": "P-3m1", "property": "electric field gradients and quadrupole couplings", "method": {"name": "r²SCAN", "program": "dft", "known_error": "These runs use's own PAW data, which differ from the ground state's."}, "notes": ["The gradients are for atoms at rest. Vzz is the tensor's principal value of largest size. A coupling is the size of eQVzz/h, for the isotope's tabulated quadrupole moment Q (Stone, IAEA, INDC(NDS)-0833, 2021). A site's number counts its element's sites in the structure's order.", "Spin–orbit coupling is left out, which can move the gradients at and beside Pt. In our tests it moved some heavy elements' by next to nothing, and Bi's in Bi₂Se₃ by over half."], "caution": "Some of these results are doubtful; see the notes after them.", "structure": {"cell": {"a": 4.372, "c": 10.657}, "sites": [["Ti", "2d", "1/3", "2/3", 0.1694], ["Pt", "2c", 0, 0, 0.2513], ["Pt", "2d", "1/3", "2/3", 0.4152], ["Pt", "2d", "1/3", "2/3", 0.9145], ["Zn", "1a", 0, 0, 0], ["Zn", "1b", 0, 0, 0.5], ["Zn", "2d", "1/3", "2/3", 0.6649]], "relaxed_in": "r²SCAN", "starting_structure": "a guess, made by putting other elements into a known structure and scaling its cell"}, "values": {"sites": {"Ti": {"Vzz_1e21_V_per_m2": 0.33, "asymmetry": 0.0, "isotope": "49Ti", "quadrupole_coupling_size_MHz": 1.97, "highest_NQR_line_MHz": 0.423}, "Pt1": {"Vzz_1e21_V_per_m2": -3.32, "asymmetry": 0.0, "Vzz_axis": "along c (towards a neighbouring Zn)"}, "Pt2": {"Vzz_1e21_V_per_m2": 9.28, "asymmetry": 0.0, "Vzz_axis": "along c (along its bonds to Ti and Zn)"}, "Pt3": {"Vzz_1e21_V_per_m2": -1.03, "asymmetry": 0.0, "Vzz_axis": "along c (along its bonds to Ti and Zn)"}, "Zn1": {"Vzz_1e21_V_per_m2": -0.82, "asymmetry": 0.0, "isotope": "67Zn", "quadrupole_coupling_size_MHz": 2.41, "highest_NQR_line_MHz": 0.722}, "Zn2": {"Vzz_1e21_V_per_m2": -0.39, "asymmetry": 0.0, "isotope": "67Zn", "quadrupole_coupling_size_MHz": 1.16, "highest_NQR_line_MHz": 0.349}, "Zn3": {"Vzz_1e21_V_per_m2": 0.56, "asymmetry": 0.0, "isotope": "67Zn", "quadrupole_coupling_size_MHz": 1.64, "highest_NQR_line_MHz": 0.492}}}, "ground_state": {"method": "r²SCAN", "program": "dft", "energy_above_hull_meV_per_atom": 84, "magnetic_order": "none"}, "notes_on_the_results": {"notes": ["At Pt3, a coarser mesh of k-points changes the gradient by 8%.", "By Löwdin's projections in the DFT code, Pt1's d orbitals hold 9.15 electrons, and dxy + dx²−y² − (dxz + dyz)/2 − dz² is −0.07, with z along the axis of Vzz; Pt2's d orbitals hold 9.27 electrons, and dxy + dx²−y² − (dxz + dyz)/2 − dz² is +0.09, with z along the axis of Vzz; Pt3's d orbitals hold 9.10 electrons, and dxy + dx²−y² − (dxz + dyz)/2 − dz² is 0.00, with z along the axis of Vzz. These counts move charge from anions to cations, so they compare only between sites with like neighbours, and to about 0.03 electron. A positive imbalance makes Vzz more positive, but uneven p orbitals, which aren't counted, often outweigh it.", "The gradient at Pt1, Pt2 and Pt3 is what is left of large parts that cancel.", "At Ti, Zn1, Zn2 and Zn3, a coarser mesh of k-points may change the gradient by up to a quarter, or by 0.04 × 10²¹ V/m² where it is small.", "We haven't compared a gradient at Pt1, Pt2 and Pt3 with measurement, so the known error doesn't cover it."]}, "run_times": {"this_property": ["r²SCAN single point with electric field gradients (12 atoms, 1,125 k-points): 71 s on 4 vCPUs (Intel Xeon).", "r²SCAN single point with electric field gradients on a coarser k-mesh as a check (12 atoms, 605 k-points): 44 s on 4 vCPUs (Intel Xeon).", "r²SCAN single point (12 atoms, 605 k-points): 57 s on 4 vCPUs (Intel Xeon).", "Together these used 11 vCPU-minutes."]}}